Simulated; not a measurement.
{"formula": "CaH2", "space_group": "P6_3/mmc", "property": "point defect", "of": {"defect": "H vacancy", "site_is_one_of": [["H", "2a", 0, 0, 0], ["H", "2d", "1/3", "2/3", 0.75]]}, "method": {"name": "r²SCAN supercell at one k-point, searched from several starting structures in PBEsol, corrected for its size, and set against HSE06's band edges", "program": "VASP 6.6.1, with our DFT code for the band edges and the permittivity, and pydefect 0.10.1 for the correction", "known_error": "Seven anion vacancies' levels were 0.6 eV from measured ones on average; formation energies were 0.5 eV off for Schottky and Frenkel pairs, nearly all in halides, and a like calculation of neutral oxygen vacancies was 0.8 eV off."}, "notes": ["Charges from +1 to −1 were calculated, in a supercell of 84 atoms whose images lie 10.0 Å apart. There, at one mean-value k-point, away from Γ, VASP relaxed four defect structures with PBEsol, and then, with r²SCAN, the best at each charge that the defect held. A relaxation stops, often at its first step in the second functional, once it is predicted to gain under 4 meV more in the first or 8 meV in the second, and that gain is counted. One that runs out of steps may have up to 50 meV left. The size correction (after Kumagai and Oba) uses a static permittivity of 16 to 56 by axis.", "The remaining notes are on the crystal's structure and ground state.", "A real form can lie above another if it is made at high pressure or temperature. DFT can also misrank two forms, as r²SCAN puts rutile above anatase, and hcp Co above bcc.", "The gap in r²SCAN is typically 20 to 30% too narrow, by our tests."], "caution": "Some of these results are doubtful; see the notes after them.", "structure": {"cell": {"a": 3.798, "c": 5.334}, "sites": [["Ca", "2c", "1/3", "2/3", 0.25], ["H", "2a", 0, 0, 0], ["H", "2d", "1/3", "2/3", 0.75]], "relaxed_in": "r²SCAN", "starting_structure": "a calculated one from the Materials Project"}, "values": {"stable_charges": null, "transition_levels": null, "formation_energy_with_fermi_level_at_valence_band_top_eV": null, "formation_energy_with_fermi_level_in_mid_gap_eV": null}, "ground_state": {"method": "r²SCAN", "program": "our DFT code", "energy_above_hull_meV_per_atom": 61, "magnetic_order": "none"}, "notes_on_the_results": {"notes": ["The band edges are HSE06's, by our DFT code, 1.5 eV apart. Aligned by the mean electrostatic potential, HSE06's valence-band top lies 0.22 eV below r²SCAN's, and its conduction-band bottom 0.18 eV above r²SCAN's, whose gap is 1.10 eV with the supercell's settings. Unless it is said below, a deep level stays put while those edges move, so its depth changes by that edge's shift.", "The defect's levels aren't settled, since at a charge of +1 and −1 the whole cell rearranged. Started from the same rearrangement, the perfect supercell falls by 0.93 eV in PBEsol, so at the search's rough settings the crystal itself isn't stable.", "These further numbers aren't settled. States at a charge of +1 and −1 aren't counted, since the whole cell rearranged. If they are counted, then by r²SCAN's own states, at +1 and −1, (+1/−1) lies 0.20 eV below the conduction-band bottom. A rearranged cell's energy may include the 0.93 eV that the perfect supercell gains too. The formation energy in mid-gap is then −1.40 eV, under the conditions of growth that favour the defect most.", "The remaining notes are on the crystal's structure and ground state.", "The crystal lies 61 meV per atom above another structure of this formula, a measured one (COD 4103660) in space group Pnma."]}, "run_times": {"this_property": ["Our DFT code, r²SCAN single point, 2 runs (6 atoms): 6 s (180 k-points) and 7 s (700 k-points) on 4 vCPUs (Intel Xeon).", "Our DFT code, HSE06 single point with band energies (6 atoms, 245 k-points, bands at 2 k-points): 13 s on 16 vCPUs (Intel Xeon).", "Our DFT code, r²SCAN single point with band energies (6 atoms, 384 k-points, bands at 4 k-points): 5 s on 4 vCPUs (Intel Xeon).", "Our DFT code, r²SCAN DFPT Γ-point phonons, permittivity and Born charges with their ground state (6 atoms, 245 k-points, further k-points of its own for the field's response): 31 s on 4 vCPUs (Intel Xeon).", "pydefect, finite-size charge corrections, 6 runs: 2 to 3 s each on 4 vCPUs (AMD EPYC), summing to 14 s.", "Its runs, timed or not, include those on the perfect crystal, and any on an element, but not those behind its hull of competing phases."]}}